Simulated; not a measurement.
{"formula": "Y2MgS4", "space_group": "Fd-3m", "property": "electronic permittivity and Born charges", "method": {"name": "HSE06 perturbation theory, with the ions held, on the structure from r²SCAN", "program": "dft", "known_error": "In our tests of HSE06 on 19 crystals without moments, the electronic permittivity was typically 2% from the measured one, and at worst 35% too low."}, "notes": ["The indices and the reflectance, at normal incidence, hold well below the gap and above the vibrations, and the polarisability is by Clausius and Mossotti's relation.", "Tensors have x along a and y in the plane of a and b, and a Born tensor is that of the atom at its site's listed position, with a row for each direction of the field.", "The structure's stability wasn't tested in HSE06.", "The remaining notes are on the crystal's structure and ground state.", "The gap in r²SCAN is typically 20 to 30% too narrow, by our tests."], "caution": "Some of these results are doubtful; see the notes after them.", "structure": {"origin_choice": 2, "cell": {"a": 11.141}, "sites": [["Y", "16c", 0, 0, 0], ["Mg", "8b", 0.375, 0.375, 0.375], ["S", "32e", 0.2456, 0.2456, 0.2456]], "relaxed_in": "r²SCAN", "starting_structure": "a calculated one from the Materials Project"}, "values": {"electronic_permittivity": 4.73, "refractive_index": 2.18, "principal_refractive_indices": [2.175, 2.175, 2.175], "birefringence": 0.0, "reflectance_below_the_gap": 0.137, "electronic_polarisability_Å3_per_formula_unit": 22.9, "electronic_permittivity_tensor": [[4.73, 0, 0], [0, 4.73, 0], [0, 0, 4.73]], "born_charges_e": [{"site": "Y", "mean": 3.46, "tensor": [[3.46, 0.54, 0.54], [0.54, 3.46, 0.54], [0.54, 0.54, 3.46]]}, {"site": "Mg", "mean": 2.42}, {"site": "S", "mean": -2.33, "tensor": [[-2.33, -0.09, -0.09], [-0.09, -2.33, -0.09], [-0.09, -0.09, -2.33]]}]}, "ground_state": {"method": "r²SCAN", "program": "dft", "energy_above_hull_meV_per_atom": 11, "magnetic_order": "none"}, "notes_on_the_results": {"notes": ["Those differ slightly, which adds to the error of any difference between the runs, and can by itself fail a check.", "The field's k-mesh was a little too coarse. So HSE06's response is corrected by two thirds of the change that r²SCAN shows from that mesh to a converged one, since HSE06's electronic permittivity changed by about that share in our tests. Uncorrected, the mean electronic permittivity is 4.66."]}, "run_times": {"this_property": ["HSE06 single point (14 atoms, 16 k-points): 13 s on 16 vCPUs (AMD EPYC).", "HSE06 DFPT permittivity and Born charges with their ground state (14 atoms, 16 k-points): 2.2 min on 16 vCPUs (AMD EPYC).", "r²SCAN DFPT permittivity and Born charges with their ground state (14 atoms, 16 k-points): 20 s on 4 vCPUs (AMD EPYC).", "r²SCAN DFPT permittivity and Born charges with their ground state (14 atoms, 4×4×4 k-mesh, further k-points of its own for the field's response): 12 s on 16 vCPUs (AMD EPYC).", "Together these used 43 vCPU-minutes."]}}